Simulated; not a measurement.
{"formula": "Ti3N", "space_group": "R-3c", "property": "plasma frequency and Fermi velocity", "method": {"name": "r²SCAN", "program": "The DFT code and BoltzTraP2 26.3.1", "known_error": "In our tests on 28 metals, its plasma frequencies missed the measured ones by 13% in the median and were mostly too high, most of all in the magnets Fe and FeSn, at 1.7 and 2.6 times the measured."}, "notes": ["BoltzTraP2 interpolated the bands from 580 irreducible k-points. The sums over the Fermi surface are at 300 K, without spin–orbit coupling. The plasma frequency is Drude's, unscreened. All electrons are taken to have one mean free path λ, which isn't calculated. Correlations that make electrons heavier are left out."], "caution": "The crystal's structure or ground state is in some doubt; see the notes after the results.", "structure": {"cell": {"a": 5.131, "c": 14.483}, "sites": [["Ti", "18e", 0.3463, 0, 0.25], ["N", "6b", 0, 0, 0]], "relaxed_in": "r²SCAN", "starting_structure": "a calculated one, made by putting other elements into a structure from the Materials Project or the Crystallography Open Database and relaxing it with the learned potential PET-OMat"}, "values": {"plasma_frequency_eV": 2.75, "rms_fermi_velocity_1e5_m_per_s": 2.3, "resistivity_times_mean_free_path_1e-16_ohm_m2": 15.5, "lowest_plasma_frequency_eV": 2.4, "highest_plasma_frequency_eV": 3.35, "resistivity_times_mean_free_path_along_best_axis_1e-16_ohm_m2": 11.0, "resistivity_times_mean_free_path_along_worst_axis_1e-16_ohm_m2": 19.5}, "ground_state": {"method": "r²SCAN", "program": "dft", "energy_above_hull_meV_per_atom": 27, "magnetic_order": "none"}, "notes_on_the_results": {"notes": ["The plasma frequency is 2.40 eV in the ab plane and 3.35 along c, with a root mean square of 2.75. On their own k-mesh, these sums have 0.76 states per eV and atom at the Fermi level.", "The resistivity times λ is 19.5 × 10⁻¹⁶ Ω m² in the ab plane and 11.0 along c, with a harmonic mean of 15.5.", "The remaining notes are on the crystal's structure and ground state.", "Another structure of this formula, one from Alexandria in space group P6_322, lies 13 meV per atom below the crystal."]}, "run_times": {"this_property": ["r²SCAN single point with band energies (8 atoms, 432 k-points, bands at 85 k-points): 11 s on 4 vCPUs (AMD EPYC).", "r²SCAN single point with band energies, 4 runs (8 atoms, 432 k-points): from 8 s (bands at 231 k-points) to 12 s (bands at 320 k-points) on 16 vCPUs (AMD EPYC), summing to 39 s.", "BoltzTraP2, band interpolation and Boltzmann transport, 3 runs (8 atoms, 6 bands): from 4 s (85 irreducible k-points) to 6 s (580 irreducible k-points) on 4 vCPUs (AMD EPYC), summing to 14 s.", "Together these used 12 vCPU-minutes."]}}